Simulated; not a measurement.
{"formula": "C6H8FeN4O3", "space_group": "P-1", "property": "relaxed structure and formation energy", "method": {"name": "r²SCAN+rVV10", "program": "dft", "known_error": "On molecular and organic crystals with hydrogen in our tests, none with a Hubbard U, it put 14 formation energies 0.1 eV per atom below their measured enthalpies, and made volumes 5% too small, on average. Its competing phases and elements may have used any of our builds. Put on one zero, their energies agreed within 0.13 meV per atom in nine of ten, but about one magnetic run in fifty ended in another state."}, "notes": ["The hull is built from a list of measured and predicted phases of these elements, in the same method. Most of those were relaxed by a learned potential and then loosely by DFT, which in a few left the potential's cell as it was.", "In our tests the cohesive energies of 22 transition metals missed by 0.4 eV per atom on average, and a compound carries its elements' errors in proportion.", "The formation energy leaves out zero-point energy, which matters with so much hydrogen.", "The cohesive energy is relative to free atoms, and not to free molecules.", "An organic compound can lie far above the hull and still keep, since its bonds change only over high barriers.", "The groups are judged by their atoms' distances, and leave out bonds to metals.", "A label such as C1 counts that element's sites, in the structure's order.", "The formation energy is relative to ferromagnetic bcc Fe, graphite, O₂ molecules, N₂ molecules and H₂ molecules.", "Our list of phases has no other structure of this formula, so none was compared.", "In a crystal of molecules, the gap in r²SCAN+rVV10 was typically 35 to 45% narrower than by G₀W₀ in our tests."], "structure": {"cell": {"a": 6.792, "b": 7.509, "c": 9.311, "alpha": 77.34, "beta": 71.97, "gamma": 78.68}, "sites": [["Fe", "2i", 0.2696, 0.2835, 0.1349], ["C", "2i", 0.0247, 0.2079, 0.2246], ["C", "2i", 0.143, 0.762, 0.1131], ["C", "2i", 0.2048, 0.7167, 0.3691], ["C", "2i", 0.246, 0.4597, 0.2683], ["C", "2i", 0.2551, 0.5716, 0.4724], ["C", "2i", 0.3347, 0.2312, 0.4855], ["O", "2i", 0.1299, 0.8546, 0.7204], ["O", "2i", 0.2882, 0.4392, 0.8292], ["O", "2i", 0.4363, 0.0268, 0.82], ["N", "2i", 0.1993, 0.6464, 0.2454], ["N", "2i", 0.2792, 0.4162, 0.4093], ["N", "2i", 0.2788, 0.3866, 0.9592], ["N", "2i", 0.4464, 0.1091, 0.1667], ["H", "2i", 0.0265, 0.2132, 0.8664], ["H", "2i", 0.1746, 0.8625, 0.371], ["H", "2i", 0.2016, 0.8931, 0.0918], ["H", "2i", 0.2148, 0.6946, 0.0138], ["H", "2i", 0.2264, 0.1421, 0.485], ["H", "2i", 0.2764, 0.5639, 0.5834], ["H", "2i", 0.3253, 0.2367, 0.6032], ["H", "2i", 0.4934, 0.1757, 0.4276]], "relaxed_in": "r²SCAN+rVV10", "before_relaxation": {"source": "a measured one from the Crystallography Open Database", "space_group": "P-1", "cell": {"a": 7.193, "b": 7.831, "c": 9.45, "alpha": 76.02, "beta": 71.13, "gamma": 76.6}, "sites": [["Fe", "2i", 0.2459, 0.28, 0.1483], ["C", "2i", 0.0208, 0.2046, 0.2334], ["C", "2i", 0.1322, 0.7511, 0.1157], ["C", "2i", 0.2003, 0.71, 0.3703], ["C", "2i", 0.2394, 0.4555, 0.2767], ["C", "2i", 0.2546, 0.5685, 0.4711], ["C", "2i", 0.3373, 0.2352, 0.4927], ["O", "2i", 0.1283, 0.8568, 0.7139], ["O", "2i", 0.3105, 0.4413, 0.8311], ["O", "2i", 0.4313, 0.0166, 0.8234], ["N", "2i", 0.1916, 0.6377, 0.2495], ["N", "2i", 0.2764, 0.4166, 0.4143], ["N", "2i", 0.2841, 0.3862, 0.962], ["N", "2i", 0.4413, 0.1077, 0.1704], ["H", "2i", 0.0102, 0.2296, 0.8626], ["H", "2i", 0.1741, 0.8298, 0.3784], ["H", "2i", 0.1764, 0.8638, 0.0936], ["H", "2i", 0.192, 0.6926, 0.0295], ["H", "2i", 0.2463, 0.1599, 0.498], ["H", "2i", 0.2738, 0.5727, 0.5629], ["H", "2i", 0.3359, 0.2397, 0.5936], ["H", "2i", 0.4694, 0.1879, 0.4374]]}}, "values": {"formation_energy_eV_per_atom": -0.166, "energy_above_hull_meV_per_atom": 391, "cohesive_energy_eV_per_atom": 4.6, "band_gap_eV": 2.2, "gap_is_direct": false, "least_direct_gap_eV": 2.23, "density_g_per_cm3": 1.83, "volume_Å3_per_atom": 9.92, "magnetic_order": "none", "covalent_groups_of_non_metals_per_formula_unit": {"CO": 1, "C5H8N2": 1, "NO": 2}, "dimensions_of_bonding": 0, "is_polar": false, "nearest_neighbours_Å": {"C–H": 1.07, "C–O": 1.16, "O–N": 1.17, "C–N": 1.36, "Fe–N": 1.64}, "neighbours": {"Fe": "2 N at 1.64 Å and 2 C at 1.76 and 1.96 Å [FeN₂C₂ tetrahedron, uneven bonds, angles 98 to 120°]", "C1": "1 O at 1.16 Å and 1 Fe at 1.76 Å (O–C–Fe 175°)", "C2 and C6": "3 H at 1.08 to 1.09 Å and 1 N at 1.45 Å", "C3 and C5": "1 H at 1.07 to 1.08 Å, 1 C at 1.35 Å and 1 N at 1.38 Å (C–C–N 107°)", "C4": "2 N at 1.36 Å (104° apart) and 1 Fe at 1.96 Å", "O1": "1 C at 1.16 Å", "O2 and O3": "1 N at 1.17 Å", "N1 and N2": "3 C at 1.36 to 1.45 Å", "N3 and N4": "1 O at 1.17 Å and 1 Fe at 1.64 Å (O–N–Fe 172°)", "H1, H2, H3, H4, H5, H6, H7 and H8": "1 C at 1.07 to 1.09 Å"}, "lowest_mixture_of_other_formulas": [{"formula": "NH4CH2O2N", "space_group": "Ibam", "share_of_atoms": 0.417, "formation_energy_eV_per_atom": -0.731, "structure_is_from": "the Materials Project"}, {"formula": "C3H6N6", "space_group": "P2_1/c", "share_of_atoms": 0.227, "formation_energy_eV_per_atom": -0.23}, {"formula": "C", "share_of_atoms": 0.189}, {"formula": "Fe3O4", "space_group": "Fd-3m", "share_of_atoms": 0.106, "formation_energy_eV_per_atom": -1.677, "structure_is_from": "the Materials Project"}, {"formula": "NH3", "space_group": "P2_13", "share_of_atoms": 0.061, "formation_energy_eV_per_atom": -0.365, "structure_is_from": "the Materials Project"}], "energy_above_that_mixture_meV_per_atom": 391}, "measured": ["The calculation began from the structure of COD 4326135 (doi:10.1021/ic201138f).", "Measured: volume 10.95 Å³/atom (110 K, diffraction)."], "notes_on_the_results": {"notes": ["DFT reaches this structure both by itself and after a learned potential has taken the relaxation's first steps. No distortion of lower symmetry was looked for, except any that an order of spins or orbitals brings, so the crystal may be unstable against one.", "Its volume ends 9% smaller than in the measured structure from which it began. The calculation leaves out thermal and zero-point expansion.", "The strongest bonds, judged by their lengths, form separate FeC₆O₃N₄H₈ groups, and the shortest contact between those is O–H at 2.29 Å. Between atoms other than H it is O–O at 3.07 Å.", "The relaxed crystal is itself among the listed phases, and the Materials Project or the COD lists a sample in its space group.", "No moments survive from a start with parallel spins.", "The band gap is indirect, from the zone-boundary point k = (0.5, 0.5, 0) to the zone-boundary point k = (0, 0, 0.5). The least direct gap lies at the zone-boundary point k = (0.5, 0.5, 0). Here k is in the reciprocal axes of the conventional cell."]}, "run_times": {"relaxation_and_ground_state": ["The learned potential PET-OMat, first guess at the structure, which DFT may not use (44 atoms): 38 s on 4 vCPUs (AMD EPYC).", "r²SCAN+rVV10 single point, 2 runs (44 atoms, spin-polarised): 13 s (3×3×3 k-mesh) and 15 s (24 k-points) on 16 vCPUs (AMD EPYC).", "r²SCAN+rVV10 relaxation, 5 runs (44 atoms): from 8 s (18 k-points, 2 steps) to 38 s (3×3×3 k-mesh, 18 steps) on 16 vCPUs (AMD EPYC), summing to 96 s.", "r²SCAN+rVV10 single point with band energies, 2 runs (44 atoms, 24 k-points): 8 s (bands at 14 k-points) and 21 s (bands at 105 k-points) on 16 vCPUs (AMD EPYC).", "Together these used 43 vCPU-minutes."]}}